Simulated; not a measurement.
{"formula": "TeSeO4", "space_group": "Pmmn", "property": "relaxed structure and formation energy", "method": {"name": "r²SCAN+rVV10", "program": "our DFT code", "known_error": "On layered crystals in our tests, it missed measured formation enthalpies by 0.08 eV per atom and volumes by 1.9% on average. Its competing phases and elements may have used any of our builds. Put on one zero, their energies agreed within 0.13 meV per atom in nine of ten, but about one magnetic run in fifty ended in another state."}, "notes": ["A learned potential took the relaxation's first steps, and DFT finished it. No distortion of lower symmetry was looked for, except any that an order of spins or orbitals brings, so the crystal may be unstable against one.", "The values with spin–orbit coupling rest on a further run, with no atom moved. All the others leave it out. In our tests on six compounds, our DFT code and VASP differed by 0.01 eV per atom on average in the coupling's effect on the formation energy.", "The hull is built from a list of measured and predicted phases of these elements, in the same method. Most of those were relaxed by a learned potential and then loosely by DFT, which in a few left the potential's cell as it was.", "A label such as O1 counts that element's sites, in the structure's order.", "The gap in r²SCAN+rVV10 is typically 20 to 30% too narrow, by our tests."], "structure": {"origin_choice": 2, "cell": {"a": 6.686, "b": 6.771, "c": 4.1}, "sites": [["Te", "2a", 0.25, 0.25, 0.2202], ["Se", "2b", 0.25, 0.75, 0.469], ["O", "4e", 0.25, 0.5642, 0.1889], ["O", "4f", 0.0524, 0.25, 0.5445]], "relaxed_in": "r²SCAN+rVV10", "before_relaxation": {"source": "a calculated one from the Alexandria database", "space_group": "Pmmn", "origin_choice": 2, "cell": {"a": 6.844, "b": 6.923, "c": 4.219}, "sites": [["Te", "2a", 0.25, 0.25, 0.2329], ["Se", "2b", 0.25, 0.75, 0.4574], ["O", "4e", 0.25, 0.5642, 0.1848], ["O", "4f", 0.0535, 0.25, 0.5487]]}}, "values": {"formation_energy_eV_per_atom": -0.856, "energy_above_hull_meV_per_atom": 94, "cohesive_energy_eV_per_atom": 3.62, "band_gap_eV": 2.98, "gap_is_direct": false, "least_direct_gap_eV": 3.34, "density_g_per_cm3": 4.84, "volume_Å3_per_atom": 15.47, "magnetic_order": "none", "formation_energy_with_spin_orbit_eV_per_atom": -0.845, "band_gap_with_spin_orbit_eV": 2.95, "least_direct_gap_with_spin_orbit_eV": 3.3, "dimensions_of_bonding": 2, "is_polar": false, "nearest_neighbours_Å": {"Se–O": 1.7, "Te–O": 1.87}, "neighbours": {"Te": "4 O (2 at 1.87 and 2 at 2.13 Å, the nearest two 90° apart)", "Se": "4 O (2 at 1.70 and 2 at 2.02 Å, the nearest two 95° apart)", "O1": "1 Se at 1.70 Å and 1 Te at 2.13 Å (Se–O–Te 134°)", "O2": "1 Te at 1.87 Å and 1 Se at 2.02 Å (Te–O–Se 133°)"}, "lowest_mixture_of_other_formulas": [{"formula": "Te3SeO8", "space_group": "P-1", "share_of_atoms": 0.667, "formation_energy_eV_per_atom": -1.041, "structure_is_from": "the Materials Project"}, {"formula": "SeO2", "space_group": "P4_2/mbc", "share_of_atoms": 0.333, "formation_energy_eV_per_atom": -0.753, "structure_is_from": "the Materials Project"}], "energy_above_that_mixture_meV_per_atom": 90}, "measured": ["Measured on Te(SeO3)O (Cc): density 4.927 g/cm³ (X-ray diffraction).", "Measured on TeSeO4 (P1): volume 15.14 Å³/atom (diffraction)."], "notes_on_the_results": {"notes": ["Through its 4 O, Te shares corners with 4 Se. Through its 4 O, Se shares corners with 4 Te.", "The strongest bonds, judged by their lengths, form layers, and the shortest contact between those is Te–O at 3.07 Å.", "The formation energy is relative to trigonal Te, trigonal Se and O₂ molecules.", "The crystal lies 94 meV per atom above another structure of this formula, one from the Materials Project in space group Cc, whose strongest bonds, judged by their lengths, form a three-dimensional network. That structure has a formation energy of −0.950 eV per atom and 15.2 Å³ per atom, and is listed with 12 atoms in its primitive cell. On its own mesh of k-points, that structure's gap is 3.4 eV in r²SCAN+rVV10. The Materials Project or the COD lists a sample in that space group.", "No moments survive from a start with parallel spins.", "The band gap is indirect, from a point near k = (0, 0.4, 0.5) to a point near k = (0.25, 0, 0). The least direct gap lies at a point near k = (0, 0.43, 0.5). Here k is in the reciprocal axes of the conventional cell."]}, "run_times": {"relaxation_and_ground_state": ["The learned potential PET-MAD, first guess at the structure, which DFT may not use (12 atoms): 10 s on 4 vCPUs (Intel Xeon).", "Our DFT code, r²SCAN+rVV10 single point, 2 runs (12 atoms): 8 s (45 k-points) and 11 s (54 k-points, spin-polarised) on 4 vCPUs (AMD EPYC).", "Our DFT code, r²SCAN+rVV10 relaxation (12 atoms, 54 k-points, 9 steps): 16 s on 4 vCPUs (AMD EPYC).", "Our DFT code, r²SCAN+rVV10 relaxation (12 atoms, 192 k-points, 2 steps): 8 s on 16 vCPUs (AMD EPYC).", "Our DFT code, r²SCAN+rVV10 single point with band energies (12 atoms, 54 k-points, bands at 95 k-points): 6 s on 16 vCPUs (AMD EPYC).", "Our DFT code, r²SCAN+rVV10 single point with band energies, 2 runs (12 atoms, 54 k-points): 7 s (bands at 7 k-points) and 10 s (bands at 20 k-points) on 4 vCPUs (AMD EPYC).", "Our DFT code, r²SCAN+rVV10+SOC single point with band energies (12 atoms, 45 k-points, bands at 14 k-points): 8 s on 16 vCPUs (AMD EPYC).", "Together these used 10 vCPU-minutes."]}}